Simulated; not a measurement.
{"property": "capture of carriers at a defect's level", "host": "bixbyite In₂O₃", "formula": "In2O3", "space_group": "Ia-3", "defect": "Ga on a site of In next to Zn on a site of In", "symbol": "Ga_In–Zn_In", "level": "(+1/0)", "lies_on": "site 1 of In's 2 kinds (6 O at a mean 2.18 Å in the crystal) and site 2 of In's 2 kinds (6 O at a mean 2.19 Å in the crystal)", "series": ["Capture at the levels of Ga_In–Zn_In in bixbyite In₂O₃", "Capture at the (+1/0) level of Ga_In in bixbyite In₂O₃, alone and with a neighbouring defect", "Capture at the (+1/0) level of Zn_In in bixbyite In₂O₃, alone and with a neighbouring defect"], "method": "Every value is calculated by DFT, and not measured, in our plane-wave PAW DFT code. Each is under its method's name: the screened hybrid HSE06; DD-r²SCAN, which is r²SCAN with a share of 1/ε∞ = 0.232 of unscreened exact exchange; the middle-range hybrid HISS; or plain r²SCAN, whose gap is too narrow. The cell has 160 sites, on r²SCAN's lattice, with one mean-value k-point and smooth cutoffs centred on 510 eV (HSE06 and HISS) and 540 eV (DD-r²SCAN and r²SCAN). Each charge's start came from a search of many sites, shapes and spins in r²SCAN and HSE06, on an earlier build. HSE06 relaxed those starts. To find two states that a downhill path joins, one charge's structure is then given the other charge and relaxed. Each method relaxed both states at those spins, and followed each along the line through the minima, with closed shells kept unpolarised. Lower electronic states were searched for at both minima's structures, and not at the other points. The points take a looser SCF tolerance than the default, which moved a test's energy by under 0.2 meV. Where the carrier leaves its orbital on the defect, the difference of the two curves is extended as a straight line. Levels have Kumagai and Oba's correction (Phys. Rev. B 89, 195205), and count from that method's own band edges. The ions beyond the cell are added, as a second vibration that a point charge displaces, to the relaxation energies, Huang–Rhys factors, light, barriers and cross-sections. Cross-sections follow Alkauskas, Yan and Van de Walle (Phys. Rev. B 90, 075202), on each method's anharmonic curves. All take HSE06's electron–phonon coupling with the bands within 26 meV of the edge, uncorrected for the cell's charge, and a point charge's Sommerfeld factor at HSE06's harmonic mean mass. That analysis is by our own code. There is no spin–orbit coupling, dispersion term, vibrational entropy or narrowing of the gap by vibrations.", "lab_check": {"result": "This kind missed most of the marks that were set before it was compared with measurements. Only its levels passed. The figures are HSE06's, mostly for Si, Ge and GaN, and no gate oxide or silicon nitride was checked.", "levels": "Passed in HSE06 and DD-r²SCAN, and missed in the other two. 55 of 57 were found, and missed by 0.13 eV on average (10% of the gap), and by up to 0.67. DD-r²SCAN's missed by 0.13, HISS's by 0.18 and r²SCAN's by 0.28. Differences within a host missed by 0.14 eV, which is 90% of their mean size, though those over 0.2 eV had the right sign in 93% of pairs. The only three in oxides (Ga₂O₃ and ZnO) were all about 0.4 eV too shallow (34 to 71% of their depth). HSE06's gaps of GaN and AlN are 8% too narrow, and the other hybrids' 5 to 16% too wide. Oxides' gaps may be further off.", "relaxation_energies": "Missed. 20 were too large by 0.17 eV on average (53% of the measured mean), as an offset and not a factor, and the other hybrids' were larger still. In GaN about 0.07 eV of that comes from how the measured ones are defined. Changes within a host were good to 28%, and those over 0.1 eV had the right sign in 96% of pairs. Ten phonon energies were 37% too low, largely as they leave out the ions beyond the cell.", "light": "Missed. All 16 energies were too low, by 0.45 eV on average (17%; DD-r²SCAN's missed by 12% and HISS's by 11%) and by up to 1.3 in ZnO, though changes over 0.2 eV within a host all had the right sign. Ten widths in GaN were within 11% on average, but their order was unreliable.", "cross_sections": "Missed badly. 30 of 44 got a value. The 16 that release under three times their relaxation energy were off by a median factor of 10, and by up to 10⁵. The other 14 were off by a median factor of about 6,000, and by up to 10¹⁰ or more, nearly all too low, as were all 7 at attractive centres.", "barriers": "Missed. The cross-sections' own had a value for only 11, which missed by 0.02 eV on average, or as much as their size. Of the 16 classical barriers on the curves, 8 were under 0.1 eV, and the rest were 0.12 to 2.3 eV. So a high barrier or a small cross-section here doesn't show that the real capture is slow."}, "known_error": "A random sample, of 69 levels of 25 defects, was repeated in HSE06 in a cell about twice as large, at one k-point. In gaps over 2 eV the levels moved by 0.3% of the gap on average, the relaxation energies by 1.5% of their mean and the barriers by 5% of theirs. In narrower gaps those were 1.3%, 7% and 27%, the last mostly in a few cases. Cross-sections typically moved under twofold, but at worst by over 10⁵ (in Ge). By the later, fuller set of those repeats, about one in nine distances between the minima, and one in seven Huang–Rhys factors, moved by 10% or more. Searching 26 crossings in all coordinates changed their barriers by about 20% of their mean, and lowered 5 by over 0.1 eV. In a small cell, VASP's HSE06 repeated 172 sums of the two relaxation energies to 0.3% of their mean in the wider gaps, and to 0.5% in the narrower. In one more it ended in another electronic state, and was 55% higher. A barrier that rests on an extended curve is rough. Searching 61 defects again, with three times the random moves, found a lower state at 7 of their 183 stable charges (4%).", "definitions": "Q is the mass-weighted distance along the straight line from the higher charge's minimum (x = 0) to the lower's (x = 1). A charge's relaxation energy is its energy at the other's structure above its own minimum. Its phonon energy is from the cell's curvature along Q about that minimum, and its Huang–Rhys factor counts the phonons in its relaxation. A barrier on the curves is the least classical energy at which the two states meet, with the carrier at its band's edge. Tunnelling or a crossing off the line can make a real activation energy far lower, and a repulsive centre's field adds to it. Marcus's is (released − λ)²/4λ, for the mean relaxation energy λ, where the two are within twofold. A capture is inverted if it releases more than the final charge's relaxation energy. Light's energies are vertical ones, between the level and that band's edge. They're given where they lie in the gap and both charges keep the carrier on the defect, and don't show that it glows. A width is at half height, for a Gaussian. It takes one vibration along the line for all those in the cell, and so is narrower than they would give wherever soft and stiff ones both take part. A cross-section is for direct capture by many phonons alone, into one final structure, and is the coefficient over √(3kT/m), with the density-of-states mass. It leaves out capture through excited or hydrogen-like states, other vibrations, Auger capture and light, so a real one can be far larger. The carrier is taken to be in its band, though many oxides trap holes by themselves. A host's atom between the sites, with an empty site beside it, has sometimes just swung aside by about 1 Å, with its bonds whole. A small v is a vacancy.", "notes_with_values_in_HSE06_unless_they_name_another_method": ["In this host HSE06 traps a hole with no defect, about 0.12 eV from its band's edge. So a defect binds one only by as much as its level is deeper than that.", "Some of these results are doubtful; see the notes after them."], "band_gap_eV": {"HSE06": 2.6, "DD-r²SCAN": 3.52, "HISS": 3.55, "r²SCAN": 1.67}, "level_above_valence_band_eV": {"HSE06": 0.52, "DD-r²SCAN": 1.09, "HISS": 1.06, "r²SCAN": 0.07}, "distance_between_the_minima_u½Å": {"HSE06": 3.35, "DD-r²SCAN": 3.49, "HISS": 3.52, "r²SCAN": 1.58}, "longest_move_of_an_atom_Å": {"HSE06": 0.21, "DD-r²SCAN": 0.23, "HISS": 0.26, "r²SCAN": 0.11}, "part_of_each_relaxation_energy_from_ions_beyond_the_cell_eV": 0.22, "states": [{"charge": 1, "net_spin_μB": 2, "structure_in_HSE06": "One Ga lies on a 6-fold site of In, with 6 O at 1.95 to 2.14 Å. One Zn lies on a 6-fold site of In, with 5 O at 1.97 to 2.51 Å. Those two atoms are 3.83 Å apart.", "relaxation_is_a_rough_one_from_an_extended_curve_in": "HSE06 and r²SCAN", "relaxation_energy_eV": {"HSE06": 0.87, "DD-r²SCAN": 0.91, "HISS": 1.21, "r²SCAN": 0.38}, "phonon_energy_meV": {"HSE06": 24, "DD-r²SCAN": 25, "HISS": 27, "r²SCAN": 22}, "Huang_Rhys_factor": {"HSE06": 30.0, "DD-r²SCAN": 30.0, "HISS": 40.0, "r²SCAN": 10.0}}, {"charge": 0, "net_spin_μB": 1, "structure_in_HSE06": "One Ga lies on a 6-fold site of In, with 6 O at 1.97 to 2.12 Å. One Zn lies on a 6-fold site of In, with 5 O at 2.00 to 2.30 Å. Those two atoms are 3.57 Å apart.", "relaxation_energy_eV": {"HSE06": 1.14, "DD-r²SCAN": 1.32, "HISS": 1.46, "r²SCAN": 0.45}, "phonon_energy_meV": {"HSE06": 29, "DD-r²SCAN": 31, "HISS": 33, "r²SCAN": 29}, "Huang_Rhys_factor": {"HSE06": 35.0, "DD-r²SCAN": 39.0, "HISS": 41.0, "r²SCAN": 11.0}}], "electron_capture": {"reaction": "Ga_In–Zn_In(+1) + e⁻ → Ga_In–Zn_In(0)", "centre": "attractive", "energy_released_eV": {"HSE06": 2.08, "DD-r²SCAN": 2.43, "HISS": 2.48, "r²SCAN": 1.6}, "barrier_rests_on_an_extended_curve_in": "HSE06, DD-r²SCAN, HISS and r²SCAN", "Marcus's_barrier_eV": {"HSE06": 0.29, "DD-r²SCAN": 0.39, "HISS": 0.25, "r²SCAN": 0.85}, "emitted_light_eV": {"HSE06": 0.94, "DD-r²SCAN": 1.11, "HISS": 1.02, "r²SCAN": 1.15}, "its_width_at_0_K_eV": {"HSE06": 0.44, "DD-r²SCAN": 0.47, "HISS": 0.5, "r²SCAN": 0.35}, "absorbed_light_that_frees_the_carrier_eV": {"DD-r²SCAN": 3.34}, "doubts_on_the_cross_section": "An attractive centre often captures much faster through its hydrogen-like states.", "direct_multiphonon_cross_section_at_300_K_cm²": {"HSE06": 3.5e-17, "DD-r²SCAN": 9.7e-18, "HISS": 4e-17}, "its_range_among_the_hybrids_in_decades": 0.6, "in_HSE06": {"coupling_eV_per_u½Å": 0.036, "coupling_taken_at": "Ga_In–Zn_In(+1)", "Sommerfeld_factor_at_300_K": 7.3, "coefficient_at_300_K_cm³_per_s": 8.7e-10, "cross_section_cm²": {"150 K": 6.6e-18, "450 K": 1.1e-16}, "its_activation_energy_near_300_K_eV": 0.07}}, "hole_capture": {"reaction": "Ga_In–Zn_In(0) + h⁺ → Ga_In–Zn_In(+1)", "centre": "neutral", "energy_released_eV": {"HSE06": 0.52, "DD-r²SCAN": 1.09, "HISS": 1.06, "r²SCAN": 0.07}, "barrier_rests_on_an_extended_curve_in": "HSE06, DD-r²SCAN, HISS and r²SCAN", "barrier_on_the_curves_eV": {"HSE06": 0.05, "DD-r²SCAN": 0.0, "HISS": 0.01, "r²SCAN": 0.07}, "Marcus's_barrier_eV": {"HSE06": 0.06, "DD-r²SCAN": 0.0, "HISS": 0.01, "r²SCAN": 0.07}, "emitted_light_eV": {"DD-r²SCAN": 0.18}, "absorbed_light_that_frees_the_carrier_eV": {"HSE06": 1.66, "DD-r²SCAN": 2.41, "HISS": 2.52, "r²SCAN": 0.51}, "direct_multiphonon_cross_section_at_300_K_cm²": {"HSE06": 5.4e-16, "DD-r²SCAN": 3.1e-15, "HISS": 1.9e-15}, "its_range_among_the_hybrids_in_decades": 0.8, "in_HSE06": {"coupling_eV_per_u½Å": 0.0063, "coupling_taken_at": "Ga_In–Zn_In(+1)", "Sommerfeld_factor_at_300_K": 1.0, "coefficient_at_300_K_cm³_per_s": 2.8e-09, "cross_section_cm²": {"150 K": 4.7e-16, "450 K": 5.6e-16}, "its_activation_energy_near_300_K_eV": 0.01}}, "agreement_between_methods": {"the_level_lies": {"in the gap's lower half": "HSE06, DD-r²SCAN, HISS and r²SCAN"}, "the_lower_barrier_on_the_curves_is": {"the hole's": "HSE06, DD-r²SCAN, HISS and r²SCAN"}, "the_electron's_capture_is": {"inverted": "HSE06, DD-r²SCAN, HISS and r²SCAN"}, "the_hole's_capture_is": {"not inverted": "HSE06, HISS and r²SCAN", "inverted": "DD-r²SCAN"}, "range_of_λ_among_the_hybrids_as_percent_of_its_mean": 29}, "atoms_in_HSE06": {"orbital_that_takes_the_carrier": "By Löwdin's projections at x = 0.5 and one k-point, which can make like atoms differ, it has 61% on O6 (mostly p), 11% on O7 (mostly p) and 7% on O11 (mostly p), and 4% on the half of the atoms that is furthest from the defect.", "bonds_and_near_distances_that_change_most_Å_from_+1_to_0": ["In1–O6 2.543 → 2.229", "O6–Zn1 2.512 → 2.304", "In3–O6 2.349 → 2.196", "O8–Zn1 2.052 → 2.160", "In2–O7 2.250 → 2.149", "O1–Ga1 1.955 → 2.052"], "columns": "atom | place at x = 0, in Å from the defect's middle | move to x = 1, in Å | moments at x = 0 and 1, in μB | Bader charges likewise", "nearest_atoms": ["Ga1 | -1.24 0.01 1.46 | 0.07 0.10 -0.09 | 0.01 0.00 | 2.02 2.01", "Zn1 | 1.24 -0.01 -1.46 | -0.07 0.12 0.14 | 0.01 0.01 | 1.36 1.36", "O1 | -2.51 -1.26 2.22 | 0.04 0.02 -0.04 | 0.01 0.01 | -1.32 -1.31", "O2 | 2.64 1.01 -2.39 | -0.02 0.00 0.03 | 0.00 0.00 | -1.31 -1.31", "O3 | -2.04 1.37 2.63 | 0.01 0.01 -0.02 | 0.00 0.00 | -1.32 -1.32", "O4 | 2.43 -0.94 -0.15 | 0.03 0.01 0.01 | 0.02 0.02 | -1.29 -1.29", "O5 | 0.13 -0.86 2.66 | 0.03 0.03 -0.02 | 0.01 0.00 | -1.31 -1.32", "O6 | 0.22 1.07 0.57 | -0.06 0.15 -0.14 | 0.81 0.05 | -0.82 -1.29", "O7 | -2.32 0.91 -0.01 | -0.14 -0.02 -0.01 | 0.09 0.00 | -1.27 -1.32", "O8 | 0.29 -1.33 -2.72 | 0.00 0.01 0.02 | 0.01 0.02 | -1.30 -1.30", "O9 | -0.11 1.41 -2.33 | -0.03 0.02 -0.08 | 0.02 0.00 | -1.29 -1.31", "O10 | -0.46 -1.50 0.14 | 0.03 0.06 -0.02 | 0.81 0.80 | -0.80 -0.81", "In1 | -1.19 2.54 -0.95 | 0.05 -0.08 0.08 | 0.01 0.00 | 1.95 1.97", "In2 | -3.99 0.01 -1.22 | -0.02 0.00 0.01 | 0.00 0.00 | 1.97 1.97", "In3 | 1.41 2.95 1.33 | -0.04 -0.11 -0.04 | 0.00 0.00 | 1.97 1.96", "O11 | 2.45 1.37 2.22 | 0.07 0.00 0.05 | 0.06 0.00 | -1.28 -1.31"]}, "curves_in_HSE06": {"columns": "x | Q in u½Å | the cell's energy in eV above its own minimum, of Ga_In–Zn_In(+1) | of Ga_In–Zn_In(0). Brackets mark a point that the curve leaves out, as one charge's electrons are changing their state there or before it, and a dash one that wasn't obtained.", "points": ["-1.84 | -6.15 | 2.591 | –", "-1.34 | -4.49 | 1.395 | –", "-0.88 | -2.94 | 0.600 | –", "-0.44 | -1.46 | 0.148 | (1.614)", "0.00 | 0.00 | 0.000 | 0.920", "0.25 | 0.84 | 0.047 | 0.550", "0.50 | 1.68 | 0.179 | 0.259", "0.75 | 2.51 | 0.375 | 0.068", "1.00 | 3.35 | (0.431) | 0.000", "1.36 | 4.57 | (0.670) | 0.164", "1.68 | 5.65 | (1.160) | 0.628", "1.99 | 6.69 | (1.967) | 1.432", "2.30 | 7.70 | – | 2.641"]}, "host_crystal": {"primitive_cell_Å": ["5.0785 5.0785 5.0785", "5.0785 -5.0785 -5.0785", "-5.0785 5.0785 -5.0785"], "supercell_matrix": [[-1, 1, 0], [-1, -1, -2], [-1, -2, -1]], "nearest_image_Å": 14.4, "means_over_directions_in_r²SCAN": {"optical_permittivity": 4.31, "static_permittivity": 10.5, "mean_longitudinal_optical_phonon_meV": 70}, "masses_of_one_band_and_valley_in_HSE06": {"electron": {"density_of_states": 0.22, "harmonic_mean": 0.22}, "hole": {"density_of_states": 5.0, "harmonic_mean": 4.4}}}, "notes_on_the_results": {"notes_with_values_in_HSE06_unless_they_name_another_method": ["The search for starts, in HSE06 or r²SCAN, met a state well under its own lowest Ga_In–Zn_In(+1), at this charge or another, in which the host had rearranged further or another defect had formed. That state wasn't taken as a start.", "The search for starts, in HSE06 or r²SCAN, met a state well under its own lowest Ga_In–Zn_In(0), at this charge or another, in which the host had rearranged further or another defect had formed. That state wasn't taken as a start.", "In HSE06 a second electron changes its orbital between the two states, so a real capture probably passes through an excited state.", "In DD-r²SCAN the carrier changes its orbital on the defect between the minima. The curves keep to one orbital, so barriers beyond that change are less sure.", "In HISS the curves leave out one or more points at or between the minima, from where the energy or slope breaks from their trend, so barriers beyond that are less sure.", "In r²SCAN an atom ended over 0.25 Å from its start, so the values are for another structure than HSE06's.", "With no defect, this host traps two holes in HSE06 as an O–O bond, and this level is little deeper than that, if at all. "]}, "run_times": ["HSE06 relaxation and search for lower electronic states in our DFT code, 3 runs (160 atoms): 35 to 45 s each on one H100.", "HSE06 in our DFT code: both charges' relaxations, the points of both curves, and the searches for lower electronic states (160 atoms): 338 s on one H100.", "HSE06 relaxation of the perfect supercell, and band edges in the primitive cell, in our DFT code (160 atoms): 18 s on one H200.", "HSE06 electron–phonon couplings with the band edges in our DFT code (160 atoms): 351 s on one H100.", "DD-r²SCAN in our DFT code: both charges' relaxations, the points of both curves, and the searches for lower electronic states (160 atoms): 450 s on one H100.", "DD-r²SCAN relaxation of the perfect supercell, and band edges in the primitive cell, in our DFT code (160 atoms): 17 s on one H100.", "HISS in our DFT code: both charges' relaxations, the points of both curves, and the searches for lower electronic states (160 atoms): 413 s on one H100.", "HISS relaxation of the perfect supercell, and band edges in the primitive cell, in our DFT code (160 atoms): 38 s on one H200.", "r²SCAN in our DFT code: both charges' relaxations, the points of both curves, and the searches for lower electronic states (160 atoms): 1,479 s on 32 vCPUs (Intel Xeon 6975P-C).", "r²SCAN relaxation of the perfect supercell, and band edges in the primitive cell, in our DFT code (160 atoms): 28 s on 32 vCPUs (AMD EPYC)."]}